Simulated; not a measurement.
{"series": "on several surfaces: first MgCp₂ binds at X–H and loses Cp as CpH; then H₂O replaces the grafted group's Cp with OH, releasing CpH; and in this step the grafted group loses OH as H₂O to another X–H", "what_changes": "the surface", "about": "These values are gathered from the members' own records, and the series may have further members that aren't given here. A pair of members is compared in the methods that have both. The methods disagree on it if two put it in opposite orders, each by more than any stated margin, and it's otherwise too close to tell if one is within that margin. Signs are counted likewise. A percentage is null where the mean size is within the margin. Agreement between methods doesn't show that they're right.", "quantities": [{"quantity": "the barrier from the lowest earlier minimum on the surface to the saddle, in eV", "methods_and_checks": ["Plane-wave PAW DFT on slabs in VASP 6.6.1, with no zero-point terms. A learned potential proposed the structures, r²SCAN+rVV10 converged them, and any other method is a single point on those. This sort of step hasn't been checked against measurements. Where 17 of our saddles' energies from the gas were set against experiments, mostly for small molecules on silicon and metals, r²SCAN+rVV10 was off by 0.38 eV on average (70% of their mean size), and too low in 16. On the same structures the error was 0.30 eV (55%) in rev-vdW-DF2, 0.28 eV (51%) in RPBE. These checks, and any counts of repeated searches, are from calculations in our DFT code, another code. On our DFT code's structures for 81 cases, VASP's barriers and energies differed from that code's by a mean 0.016 eV in r²SCAN+rVV10 (1.4% of their mean size), by 0.009 eV or less in HSE06-D3(BJ) and RPBE (under 1%), and by 0.031 eV in rev-vdW-DF2 (3%). In the 38 quickest of 64 cases that were repeated whole, r²SCAN+rVV10's values differed by a median 0.013 eV (1%). But three of those searches ended with another path or site, and had values up to fourfold, or 1.5 eV, apart. RPBE has no dispersion term, so can put a state that dispersion binds, as it does a large adsorbed molecule, far too high. The methods' agreement is therefore also counted without it."], "members": [{"member": "amorphous SiO₂ with 4.1 OH per nm²", "note": "Its own record lists a doubt. It counts from a metastable form of the surface, which other members may not. Its first exchange was kept to paired silanols, and so may be at another site than that exchange's own record has. It lies at whichever site of one amorphous patch its own search chose, so a difference from another member can be that of their sites.", "r²SCAN+rVV10": 0.08, "HSE06-D3(BJ)": 0.09, "rev-vdW-DF2": 0.08, "RPBE": 0.13}, {"member": "hydroxylated MgO(111), with 13.1 bridging OH per nm²", "note": "Its value was withheld."}, {"member": "hydroxylated monoclinic HfO₂(-111), with 2.3 terminal OH and 2.3 bridging OH per nm²", "r²SCAN+rVV10": 1.46, "HSE06-D3(BJ)": 1.44, "rev-vdW-DF2": 1.29, "RPBE": 1.04}, {"member": "hydroxylated α-Al₂O₃(0001), with 15.3 bridging OH per nm²", "r²SCAN+rVV10": 0.29, "HSE06-D3(BJ)": 0.3, "rev-vdW-DF2": 0.29, "RPBE": 0.37}], "agreement": {"margin": 0.03, "all methods but RPBE": {"on_each_member's_sign": {"agree": 3, "disagree": 0}, "on_each_pair's_order": {"agree": 3, "disagree": 0}}, "all methods": {"on_each_member's_sign": {"agree": 3, "disagree": 0}, "on_each_pair's_order": {"agree": 3, "disagree": 0}}, "HSE06-D3(BJ) against r²SCAN+rVV10": {"on_each_member's_sign": {"agree": 3, "disagree": 0}, "on_each_pair's_order": {"agree": 3, "disagree": 0}, "mean_difference": 0.0, "mean_absolute_difference_as_percent_of_the_mean_size": 2.2, "mean_absolute_difference_in_changes_between_members_as_percent_of_their_mean_size": 2.2}, "rev-vdW-DF2 against r²SCAN+rVV10": {"on_each_member's_sign": {"agree": 3, "disagree": 0}, "on_each_pair's_order": {"agree": 3, "disagree": 0}, "mean_difference": -0.0567, "mean_absolute_difference_as_percent_of_the_mean_size": 9.3, "mean_absolute_difference_in_changes_between_members_as_percent_of_their_mean_size": 12.3}, "RPBE against r²SCAN+rVV10": {"on_each_member's_sign": {"agree": 3, "disagree": 0}, "on_each_pair's_order": {"agree": 3, "disagree": 0}, "mean_difference": -0.0967, "mean_absolute_difference_as_percent_of_the_mean_size": 30.1, "mean_absolute_difference_in_changes_between_members_as_percent_of_their_mean_size": 36.2}}}, {"quantity": "the largest rise on the whole way from the reactants to the products, any desorption included, in eV", "methods_and_checks": ["Plane-wave PAW DFT on slabs in VASP 6.6.1, with no zero-point terms. A learned potential proposed the structures, r²SCAN+rVV10 converged them, and any other method is a single point on those. This sort of step hasn't been checked against measurements. Where 17 of our saddles' energies from the gas were set against experiments, mostly for small molecules on silicon and metals, r²SCAN+rVV10 was off by 0.38 eV on average (70% of their mean size), and too low in 16. On the same structures the error was 0.30 eV (55%) in rev-vdW-DF2, 0.28 eV (51%) in RPBE. These checks, and any counts of repeated searches, are from calculations in our DFT code, another code. On our DFT code's structures for 81 cases, VASP's barriers and energies differed from that code's by a mean 0.016 eV in r²SCAN+rVV10 (1.4% of their mean size), by 0.009 eV or less in HSE06-D3(BJ) and RPBE (under 1%), and by 0.031 eV in rev-vdW-DF2 (3%). In the 38 quickest of 64 cases that were repeated whole, r²SCAN+rVV10's values differed by a median 0.013 eV (1%). But three of those searches ended with another path or site, and had values up to fourfold, or 1.5 eV, apart. RPBE has no dispersion term, so can put a state that dispersion binds, as it does a large adsorbed molecule, far too high. The methods' agreement is therefore also counted without it."], "members": [{"member": "amorphous SiO₂ with 4.1 OH per nm²", "note": "Its own record lists a doubt. It counts from a metastable form of the surface, which other members may not. Its first exchange was kept to paired silanols, and so may be at another site than that exchange's own record has. It lies at whichever site of one amorphous patch its own search chose, so a difference from another member can be that of their sites.", "r²SCAN+rVV10": 1.12, "HSE06-D3(BJ)": 1.05, "rev-vdW-DF2": 1.0, "RPBE": 0.68}, {"member": "hydroxylated MgO(111), with 13.1 bridging OH per nm²", "note": "Its own record lists a doubt.", "r²SCAN+rVV10": 2.38, "HSE06-D3(BJ)": 2.38, "rev-vdW-DF2": 2.2, "RPBE": 1.97}, {"member": "hydroxylated monoclinic HfO₂(-111), with 2.3 terminal OH and 2.3 bridging OH per nm²", "r²SCAN+rVV10": 2.76, "HSE06-D3(BJ)": 2.67, "rev-vdW-DF2": 2.48, "RPBE": 1.91}, {"member": "hydroxylated α-Al₂O₃(0001), with 15.3 bridging OH per nm²", "r²SCAN+rVV10": 1.4, "HSE06-D3(BJ)": 1.3, "rev-vdW-DF2": 1.31, "RPBE": 1.06}], "agreement": {"margin": 0.03, "all methods but RPBE": {"on_each_member's_sign": {"agree": 4, "disagree": 0}, "on_each_pair's_order": {"agree": 6, "disagree": 0}}, "all methods": {"on_each_member's_sign": {"agree": 4, "disagree": 0}, "on_each_pair's_order": {"agree": 5, "disagree": 1}}, "HSE06-D3(BJ) against r²SCAN+rVV10": {"on_each_member's_sign": {"agree": 4, "disagree": 0}, "on_each_pair's_order": {"agree": 6, "disagree": 0}, "mean_difference": -0.065, "mean_absolute_difference_as_percent_of_the_mean_size": 3.4, "mean_absolute_difference_in_changes_between_members_as_percent_of_their_mean_size": 5.4}, "rev-vdW-DF2 against r²SCAN+rVV10": {"on_each_member's_sign": {"agree": 4, "disagree": 0}, "on_each_pair's_order": {"agree": 6, "disagree": 0}, "mean_difference": -0.167, "mean_absolute_difference_as_percent_of_the_mean_size": 8.7, "mean_absolute_difference_in_changes_between_members_as_percent_of_their_mean_size": 10.7}, "RPBE against r²SCAN+rVV10": {"on_each_member's_sign": {"agree": 4, "disagree": 0}, "on_each_pair's_order": {"agree": 5, "disagree": 1}, "mean_difference": -0.51, "mean_absolute_difference_as_percent_of_the_mean_size": 26.6, "mean_absolute_difference_in_changes_between_members_as_percent_of_their_mean_size": 26.4}}}, {"quantity": "the reaction energy, in eV", "methods_and_checks": ["Plane-wave PAW DFT on slabs in VASP 6.6.1, with no zero-point terms. A learned potential proposed the structures, r²SCAN+rVV10 converged them, and any other method is a single point on those. This sort of step hasn't been checked against measurements. Where 17 of our saddles' energies from the gas were set against experiments, mostly for small molecules on silicon and metals, r²SCAN+rVV10 was off by 0.38 eV on average (70% of their mean size), and too low in 16. On the same structures the error was 0.30 eV (55%) in rev-vdW-DF2, 0.28 eV (51%) in RPBE. These checks, and any counts of repeated searches, are from calculations in our DFT code, another code. On our DFT code's structures for 81 cases, VASP's barriers and energies differed from that code's by a mean 0.016 eV in r²SCAN+rVV10 (1.4% of their mean size), by 0.009 eV or less in HSE06-D3(BJ) and RPBE (under 1%), and by 0.031 eV in rev-vdW-DF2 (3%). In the 38 quickest of 64 cases that were repeated whole, r²SCAN+rVV10's values differed by a median 0.013 eV (1%). But three of those searches ended with another path or site, and had values up to fourfold, or 1.5 eV, apart. RPBE has no dispersion term, so can put a state that dispersion binds, as it does a large adsorbed molecule, far too high. The methods' agreement is therefore also counted without it."], "members": [{"member": "amorphous SiO₂ with 4.1 OH per nm²", "note": "Its own record lists a doubt. It counts from a metastable form of the surface, which other members may not. Its first exchange was kept to paired silanols, and so may be at another site than that exchange's own record has. It lies at whichever site of one amorphous patch its own search chose, so a difference from another member can be that of their sites.", "r²SCAN+rVV10": 0.99, "HSE06-D3(BJ)": 0.92, "rev-vdW-DF2": 0.9, "RPBE": 0.59}, {"member": "hydroxylated MgO(111), with 13.1 bridging OH per nm²", "note": "Its own record lists a doubt.", "r²SCAN+rVV10": 2.38, "HSE06-D3(BJ)": 2.38, "rev-vdW-DF2": 2.19, "RPBE": 1.96}, {"member": "hydroxylated monoclinic HfO₂(-111), with 2.3 terminal OH and 2.3 bridging OH per nm²", "r²SCAN+rVV10": 2.76, "HSE06-D3(BJ)": 2.67, "rev-vdW-DF2": 2.48, "RPBE": 1.91}, {"member": "hydroxylated α-Al₂O₃(0001), with 15.3 bridging OH per nm²", "r²SCAN+rVV10": 1.4, "HSE06-D3(BJ)": 1.3, "rev-vdW-DF2": 1.31, "RPBE": 1.06}], "agreement": {"margin": 0.03, "all methods but RPBE": {"on_each_member's_sign": {"agree": 4, "disagree": 0}, "on_each_pair's_order": {"agree": 6, "disagree": 0}}, "all methods": {"on_each_member's_sign": {"agree": 4, "disagree": 0}, "on_each_pair's_order": {"agree": 5, "disagree": 1}}, "HSE06-D3(BJ) against r²SCAN+rVV10": {"on_each_member's_sign": {"agree": 4, "disagree": 0}, "on_each_pair's_order": {"agree": 6, "disagree": 0}, "mean_difference": -0.065, "mean_absolute_difference_as_percent_of_the_mean_size": 3.5, "mean_absolute_difference_in_changes_between_members_as_percent_of_their_mean_size": 5.1}, "rev-vdW-DF2 against r²SCAN+rVV10": {"on_each_member's_sign": {"agree": 4, "disagree": 0}, "on_each_pair's_order": {"agree": 6, "disagree": 0}, "mean_difference": -0.162, "mean_absolute_difference_as_percent_of_the_mean_size": 8.6, "mean_absolute_difference_in_changes_between_members_as_percent_of_their_mean_size": 10.7}, "RPBE against r²SCAN+rVV10": {"on_each_member's_sign": {"agree": 4, "disagree": 0}, "on_each_pair's_order": {"agree": 5, "disagree": 1}, "mean_difference": -0.502, "mean_absolute_difference_as_percent_of_the_mean_size": 26.7, "mean_absolute_difference_in_changes_between_members_as_percent_of_their_mean_size": 24.6}}}]}